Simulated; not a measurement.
{"formula": "K2NaH2Cl", "space_group": "P4/mmm", "property": "spin–orbit splittings at the band edges", "method": {"name": "r²SCAN with spin–orbit coupling", "program": "dft", "known_error": "In our tests on 11 semiconductors with no atom heavier than tellurium, r²SCAN's split-off energies were typically 5% under the measured ones (in Carrier and Wei, arXiv:cond-mat/0403409), while its gaps are usually too narrow, and its spin splittings have had only one test against measurement (Sakano et al., arXiv:1205.3005)."}, "notes": ["The bands, and so the gap, were made self-consistent with spin–orbit coupling, with no atom moved.", "The crystal has an inversion, which with time reversal keeps every level twofold, so no band's spins are split.", "The remaining notes are on the crystal's structure and ground state.", "The gap in r²SCAN is typically 20 to 30% too narrow, by our tests."], "values": {"r²SCAN_gap_without_the_coupling_eV": 2.95, "r²SCAN_gap_with_the_coupling_eV": 2.95, "valence_top_at": "Z", "conduction_bottom_at": "Z", "valence_spin_splitting_meV": 0, "valence_spin_splitting_coefficient_α_eV_Å": 0, "conduction_spin_splitting_meV": 0, "conduction_spin_splitting_coefficient_α_eV_Å": 0}, "structure": {"cell": {"a": 4.329, "c": 6.794}, "sites": [["K", "2g", 0, 0, 0.2549], ["Na", "1c", 0.5, 0.5, 0], ["H", "2f", 0, 0.5, 0], ["Cl", "1d", 0.5, 0.5, 0.5]], "relaxed_in": "r²SCAN", "starting_structure": "a calculated one from the Alexandria database"}, "ground_state": {"method": "r²SCAN", "program": "dft", "energy_above_hull_meV_per_atom": 62, "magnetic_order": "none"}, "notes_on_the_results": {"notes": ["Without the coupling, neither edge is a threefold level that lies clear of the other bands, so no split-off energy is given."]}, "run_times": {"this_property": ["r²SCAN+SOC single point with band energies (6 atoms, 64 k-points, with a search for the band edges over many further k-points): 4 s on 16 vCPUs (AMD EPYC)."]}}